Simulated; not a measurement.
{"what": "The least recoil energy that knocks Hf off a surface, as in sputtering and in the ion step of plasma atomic layer etching", "surface": "hydroxylated monoclinic HfO₂(-111), with 2.3 terminal OH and 2.3 bridging OH per nm², then modified (OH replaced by F: 6 in the cell, or 4.6 per nm²)", "kick": "It's given to the Hf atom, along the outward normal.", "series": "Other records change the material, its ending, the modifier, its coverage, the kicked atoms or the angle.", "method": "Born–Oppenheimer molecular dynamics in plane-wave PAW DFT, with r²SCAN in VASP, a cutoff of 400 eV and no dipole correction. It has Γ alone, Gaussian smearing of 0.08 eV, whose free energy it follows, and the PAW files F, H, Hf_pv and O.", "search": "The kicked atoms are given one common velocity, and the rest start still, at 0 K. Velocity Verlet moves them on VASP's forces, with no thermostat and a time step that keeps each move under about 0.1 Å. As bonds stretch, the electrons are solved again from spin-polarised starts, and a lower state is taken. A trial near the threshold then goes back to about where that state became the lower. The energy that it still gains is added to the outward motion of the kicked atoms and their ligands. A trial ends once the leading atom has turned back, or has come clear, with whatever it carries, by 2.5 Å more than the covalent radii's sum and at least 4 Å, or by 0.8 Å less once it's over the whole slab and pulled by under 0.2 eV/Å. One that does neither in 1.6 ps or 700 steps, or that nears the slab's next image, counts as not leaving. One that is clear counts as leaving if it has energy to spare. That is its kinetic energy along the normal, less the binding that remains and the numerical drift of the total energy, of which a hot molecule, or one with atoms that weren't kicked, is charged only its rise's share. The binding comes from the slab and the fragment calculated apart, each neutral and as it stands. Kicks are tried until one that takes it off and one that doesn't lie within 6%. That assumes that a stronger kick never does less, which can fail where the atom runs into others or can take them with it. Where that seemed likely, a weaker kick was tried too.", "limits": "This is one site and one direction, and counts only the first flight. What leaves is taken to be neutral, and the electrons stay in their lowest state that was found. Their total spin is free to change, which a real flight may be too quick for, and would then cost more. There are no vibrations, which would spread the threshold, and no spin–orbit coupling, which would lower it for a heavy open-shell atom. It isn't the ion energy at which sputtering begins, since an ion passes on only part of its energy, and that has to be turned outwards.", "check_against_measurements": "Three thresholds in r²SCAN were checked against electron-beam damage. A threshold's largest part is the energy to free an atom, which was checked by 24 elements' cohesive energies, without zero-point or spin–orbit terms. In r²SCAN those are a mean of 0.36 eV (6%) off, and the differences between elements 0.51 eV (25%), of which 94% have the right sign. The three thresholds meet the marks that were set beforehand, and those differences miss theirs, of 20%. Neither check has a surface of this sort, so it's unchecked.", "slab": "Hf₃₆F₆H₆O₇₂, over 131 Å². The slab was cut from the bulk crystal, with 3 trilayers, of which the lowest is held. Water was split on it, at places that were sought with the learned potential PET-MAD and ranked in r²SCAN+rVV10. Its back has the same ending, which is held too. Of the surface before its modification: A terminal OH can lean over to bridge two Hf at almost no change of energy, so an adsorbate can move it. On the like face of ZrO₂ every OH is bridging. The modified layer is the lowest, in r²SCAN+rVV10 in our DFT code, of those that learned potentials proposed after 10,182 trial structures. A plasma leaves a layer that is less ordered, and often thicker. Its lattice is r²SCAN+rVV10's, from our DFT code. Its free atoms were relaxed in r²SCAN in VASP, to a largest force of 0.04 eV/Å.", "threshold_in_r²SCAN": {"eV": 22.7, "between_eV": [22.53, 22.85], "found": "where the spare energy vanishes, by interpolation", "the_Hf_leaves_just_above_it_as": "HfF₂O"}, "the_kicked_atoms": {"about": "In r²SCAN, before the kick. Bonds are judged by distance, up to 1.25 times the covalent radii's sum, but none is counted between a compound's cations, and only one for an H on a non-metal. Bader's charges scatter by about 0.1 e between like atoms.", "kicked_mass_Da": 178.5, "depth_of_the_Hf_under_the_highest_atom_Å": 1.19, "bonds_to_the_rest_Å": {"Hf–O": [2.0, 2.08, 2.14, 2.16, 2.23], "Hf–F": [2.15, 2.57]}, "in_the_way": "Going straight, a kicked Hf would pass 2.28 Å from F 94. They're 2.57 Å apart at rest, and their covalent radii sum to 2.32. That atom is carried off too.", "Bader_charges_e": {"the_kicked_Hf": 2.68, "mean_of_the_atoms_that_hold_it": {"F": -0.76, "O": -1.3}}, "the_slab's_gap_on_these_k_points_eV": 4.93}, "frozen_removal_energy": {"about": "The energy to take the kicked atoms far away with every atom frozen, theirs and the slab's, as single points on the r²SCAN structure. The slab and the free atoms are each neutral, and each the lowest that a few starting spins led to. The other methods start from r²SCAN's electronic states, and only rVV10 has long-range dispersion. Nothing relaxes, so it's more than a desorption energy.", "eV": {"r²SCAN": 25.67, "r²SCAN+rVV10": 26.01, "PBEsol": 25.62, "RPBE": 23.25, "HSE06": 25.67}, "the_methods": "agree that it costs energy", "spread_eV": 2.76, "spread_%_of_r²SCAN's": 10.8, "moments_in_r²SCAN_μB": {"free Hf": 2, "the slab that is left": 4.0}}, "trials_in_r²SCAN": [{"kick_eV": 21.36, "outcome": "the Hf turned back", "after_fs": 272, "steps_calculated": 122, "highest_rise_Å": 4.07, "drift_of_the_total_energy_%_of_the_kick": 3.0}, {"kick_eV": 22.53, "outcome": "HfF₂O comes clear, but would fall back", "after_fs": 441, "steps_calculated": 187, "highest_rise_Å": 5.44, "binding_that_remains_eV": 0.36, "spare_eV": -0.56, "drift_of_the_total_energy_%_of_the_kick": 3.6}, {"kick_eV": 22.85, "outcome": "HfF₂O leaves", "after_fs": 255, "steps_calculated": 118, "highest_rise_Å": 5.11, "kinetic_energy_along_the_normal_eV": 1.17, "binding_that_remains_eV": 0.12, "spare_eV": 0.75, "drift_of_the_total_energy_%_of_the_kick": 2.7}, {"kick_eV": 24.45, "outcome": "HfF₂O leaves", "after_fs": 195, "steps_calculated": 97, "highest_rise_Å": 4.94, "kinetic_energy_along_the_normal_eV": 3.63, "binding_that_remains_eV": 0.17, "spare_eV": 3.15, "drift_of_the_total_energy_%_of_the_kick": 2.3}, {"kick_eV": 36.24, "outcome": "HfF₂O leaves", "after_fs": 124, "steps_calculated": 79, "highest_rise_Å": 4.92, "kinetic_energy_along_the_normal_eV": 13.04, "binding_that_remains_eV": 0.21, "spare_eV": 12.52, "drift_of_the_total_energy_%_of_the_kick": 1.2}], "the_slowest_flight_that_left": {"about": "In r²SCAN, after the kick of 22.85 eV. The rise, the kinetic energy and the pull are along the normal, for the centre of mass of the kicked atoms with any ligands that hung on them, less any that have broken away. Their moment is that within the PAW spheres, which hold only part of it.", "columns": ["fs", "rise_Å", "kinetic_energy_eV", "the_cell's_potential_energy_eV", "pull_back_eV_per_Å", "moment_μB"], "rows": [[10.35, 0.51, 20.99, 1.79, 6.18, 0.0], [22.14, 1.04, 17.07, 4.9, 7.97, 0.0], [35.44, 1.57, 12.75, 7.53, 8.23, 0.0], [48.32, 2.02, 9.04, 10.34, 8.53, 0.0], [67.9, 2.54, 4.68, 12.37, 7.77, 0.0], [95.57, 3.02, 1.51, 12.62, 2.3, 0.0], [134.2, 3.52, 1.36, 13.13, 2.11, 0.0], [172.46, 4.02, 2.27, 15.09, -2.99, 0.0], [203.73, 4.52, 1.76, 15.26, 1.52, 0.0], [240.24, 5.01, 0.83, 16.55, 8.46, 0.0]], "hardest_pull_eV_per_Å": 8.53, "at_a_rise_of_Å": 2.02, "as_HfF₂O_comes_clear": {"angle_from_the_normal_deg": 43, "kinetic_energy_of_its_sideways_motion_eV": 0.98, "kinetic_energy_of_its_rotation_and_vibration_eV": 2.42, "kinetic_energy_of_the_slab_eV": 3.12, "largest_move_of_an_atom_of_the_slab_Å": 1.1}}, "least_energy_of_a_particle_that_could_give_the_kick": {"about": "By the kinematics of one elastic head-on collision, from the r²SCAN threshold. They hold only for one direct hit from behind the atom, as by an electron that has crossed a thin foil, and aren't thresholds for a plasma's ions.", "an_ion_eV": {"He": 264.0, "Ne": 62.1, "Ar": 37.9, "Kr": 26.1, "Xe": 23.2}, "an_electron_keV": 954.0}, "tests_of_the_method": {"The frozen removal energy in r²SCAN on a shifted 2×2 mesh": {"eV": 25.71, "difference_eV": 0.04, "difference_%": 0.1}, "The frozen removal energy in r²SCAN with harder or semicore PAW files at 600 eV": {"eV": 25.49, "difference_eV": -0.18, "difference_%": -0.7}}, "structure": {"about": "In Å, with atoms counted from 0.", "cell": [[11.87, 0.0, 0.0], [-4.945, 11.033, 0.0], [0.0, 0.0, 24.3]], "symbols": ["H", "H", "H", "O", "O", "O", "H", "H", "H", "O", "O", "O", "O", "O", "O", "O", "O", "O", "Hf", "Hf", "Hf", "O", "O", "O", "Hf", "Hf", "Hf", "Hf", "Hf", "Hf", "O", "O", "O", "Hf", "Hf", "Hf", "O", "O", "O", "O", "O", "O", "O", "O", "O", "O", "O", "O", "Hf", "Hf", "O", "Hf", "O", "Hf", "O", "O", "O", "O", "O", "O", "Hf", "O", "Hf", "Hf", "O", "Hf", "O", "O", "F", "F", "O", "O", "O", "Hf", "Hf", "O", "Hf", "O", "Hf", "O", "O", "O", "O", "O", "O", "Hf", "O", "Hf", "Hf", "O", "Hf", "O", "O", "F", "F", "O", "O", "O", "Hf", "Hf", "O", "Hf", "O", "Hf", "O", "O", "O", "O", "O", "O", "Hf", "O", "Hf", "Hf", "O", "Hf", "O", "O", "F", "F"], "positions": [[0.148, 4.439, 2.0], [6.411, 8.122, 2.001], [5.751, 0.775, 2.004], [0.933, 4.409, 2.553], [7.196, 8.091, 2.554], [6.536, 0.742, 2.556], [1.708, 5.995, 2.787], [-3.897, 9.674, 2.787], [7.313, 2.317, 2.789], [2.221, 6.74, 3.193], [-3.384, 10.418, 3.194], [7.827, 3.063, 3.194], [-0.62, 7.793, 3.717], [10.59, 0.437, 3.717], [4.985, 4.115, 3.717], [4.84, 7.878, 3.891], [4.18, 0.523, 3.891], [-1.425, 4.201, 3.891], [9.5, 2.307, 4.263], [-1.71, 9.662, 4.263], [3.895, 5.984, 4.263], [2.403, 9.348, 4.307], [8.008, 5.67, 4.308], [1.743, 1.992, 4.309], [-1.849, 6.241, 4.467], [4.416, 9.918, 4.467], [3.756, 2.563, 4.468], [0.655, 3.841, 4.484], [6.92, 7.519, 4.484], [6.26, 0.164, 4.485], [-2.957, 8.05, 4.527], [8.253, 0.694, 4.528], [2.648, 4.372, 4.528], [1.168, 7.764, 4.787], [0.508, 0.409, 4.787], [6.774, 4.087, 4.787], [0.213, 5.793, 5.187], [6.478, 9.47, 5.187], [5.817, 2.116, 5.188], [-0.556, 2.245, 5.378], [5.71, 5.923, 5.378], [0.104, 9.6, 5.378], [2.897, 6.879, 5.728], [-2.708, 10.556, 5.728], [8.502, 3.201, 5.728], [-1.886, 6.487, 6.429], [6.628, 0.17, 6.809], [0.867, 7.667, 6.95], [-0.107, 5.661, 7.28], [5.986, 5.987, 7.579], [4.213, 0.412, 7.486], [-2.689, 10.877, 7.738], [9.643, 1.678, 7.753], [-2.844, 7.471, 7.997], [8.015, 5.496, 8.351], [1.642, 5.65, 8.537], [-1.115, 6.525, 8.849], [6.042, 6.478, 9.594], [-2.283, 10.941, 9.826], [-3.174, 7.39, 10.095], [2.171, 9.084, 10.465], [0.161, 5.149, 11.22], [-3.552, 9.399, 10.72], [-1.06, 6.908, 10.78], [0.889, 7.519, 10.547], [-1.32, 3.486, 11.124], [-1.469, 8.866, 11.277], [-2.297, 5.379, 11.471], [0.376, 2.546, 12.051], [-2.914, 10.529, 12.313], [4.379, 10.164, 6.429], [12.894, 3.848, 6.809], [7.132, 11.344, 6.95], [6.158, 9.338, 7.28], [12.251, 9.665, 7.579], [10.478, 4.09, 7.486], [3.576, 14.554, 7.738], [15.908, 5.356, 7.753], [3.421, 11.149, 7.997], [14.28, 9.174, 8.351], [7.907, 9.327, 8.537], [5.151, 10.203, 8.85], [12.308, 10.156, 9.594], [3.983, 14.618, 9.826], [3.091, 11.068, 10.095], [8.436, 12.761, 10.465], [6.426, 8.826, 11.22], [2.713, 13.076, 10.721], [5.205, 10.585, 10.78], [7.155, 11.196, 10.547], [4.946, 7.164, 11.124], [4.796, 12.544, 11.277], [3.968, 9.057, 11.471], [6.642, 6.224, 12.051], [3.35, 14.207, 12.313], [3.719, 2.809, 6.429], [12.233, -3.507, 6.809], [6.472, 3.989, 6.95], [5.498, 1.983, 7.28], [11.591, 2.31, 7.579], [9.818, -3.265, 7.486], [2.916, 7.199, 7.738], [15.248, -1.999, 7.753], [2.761, 3.794, 7.997], [13.62, 1.819, 8.351], [7.247, 1.972, 8.537], [4.49, 2.848, 8.85], [11.648, 2.801, 9.594], [3.323, 7.263, 9.826], [2.431, 3.713, 10.095], [7.776, 5.406, 10.465], [5.766, 1.471, 11.22], [2.053, 5.721, 10.72], [4.545, 3.23, 10.78], [6.494, 3.841, 10.547], [4.285, -0.191, 11.124], [4.136, 5.189, 11.277], [3.308, 1.702, 11.471], [5.981, -1.131, 12.051], [2.69, 6.852, 12.313]], "held_atoms": [0, 1, 2, 3, 4, 5, 6, 7, 8, 9, 10, 11, 12, 13, 14, 15, 16, 17, 18, 19, 20, 21, 22, 23, 24, 25, 26, 27, 28, 29, 30, 31, 32, 33, 34, 35, 36, 37, 38, 39, 40, 41, 42, 43, 44], "kicked_atoms": [65], "direction_of_the_kick": [0, 0, 1], "moves_of_over_0.2_Å_by_the_end_of_the_trial_at_22.85_eV": {"O 59": [0.17, -0.36, 0.34], "Hf 60": [0.16, 0.26, 0.04], "O 61": [0.14, 0.29, 0.48], "Hf 62": [0.11, -0.11, 0.22], "Hf 63": [0.27, -0.01, -0.07], "O 64": [0.21, 0.06, 0.02], "Hf 65": [-1.66, 0.15, 5.11], "O 67": [-1.86, -1.95, 3.58], "F 68": [-2.11, 0.58, 2.71], "F 69": [0.28, -0.26, 0.26], "O 75": [0.08, -0.04, 0.25], "Hf 76": [-0.01, -0.02, 0.21], "O 80": [0.09, -0.14, 0.29], "O 83": [-0.38, 0.05, 0.3], "Hf 85": [0.03, -0.18, -0.16], "Hf 87": [-0.04, 0.01, 0.44], "Hf 88": [0.2, -0.06, 0.11], "O 89": [0.16, -0.03, 0.65], "Hf 90": [-0.14, 0.14, 0.28], "O 91": [-0.57, -0.6, 0.72], "O 92": [0.06, 0.11, 0.17], "F 94": [-0.42, 0.56, 5.5], "O 104": [0.26, -0.08, -0.1], "O 107": [-0.13, -0.7, -0.01], "O 108": [0.18, 0.16, 0.02], "O 109": [-0.18, -0.14, 0.03], "Hf 110": [-0.34, -0.03, 0.02], "O 114": [-0.2, 0.03, 0.85], "F 119": [0.52, 0.01, 0.18]}}, "run_times": ["r²SCAN relaxation in VASP (120 atoms): 545 s on 32 vCPUs (AMD EPYC).", "single point in VASP (r²SCAN), 10 runs (116 to 120 atoms): 105 to 1,306 s each on 32 vCPUs (AMD EPYC, Intel Xeon).", "single points of a free atom or molecule in VASP, in several spin states (r²SCAN), 6 runs (1 to 4 atoms): 119 to 1,190 s each on 16 vCPUs (AMD EPYC, Intel Xeon).", "a leg of a r²SCAN trajectory in VASP, 14 runs (120 atoms): 519 to 5,142 s each on 32 vCPUs (AMD EPYC, Intel Xeon).", "single points in VASP (r²SCAN, r²SCAN+rVV10, PBEsol, RPBE), 2 runs (119 to 120 atoms): 228 to 788 s each on 32 vCPUs (AMD EPYC).", "single points of a free atom or molecule in VASP, in several spin states (r²SCAN, r²SCAN+rVV10, PBEsol, RPBE) (1 atoms): 642 s on 16 vCPUs (AMD EPYC).", "r²SCAN single point in VASP, with Bader's charges by critic2 (120 atoms): 197 s on 32 vCPUs (AMD EPYC).", "single points in VASP (r²SCAN, HSE06), 2 runs (119 to 120 atoms): 877 to 3,543 s each on 32 vCPUs (AMD EPYC).", "single points of a free atom or molecule in VASP, in several spin states (r²SCAN, HSE06) (1 atoms): 798 s on 16 vCPUs (Intel Xeon)."]}